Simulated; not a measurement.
{"material": "amorphous Si₆₁B₃₉ oxynitride with 23% N", "nominal_atomic_percent": {"B": 14.89, "N": 14.22, "O": 47.6, "Si": 23.29}, "how_its_cells_were_made": "The learned potential PET-MAD-S 1.6 cooled 6 melts of about 100 atoms (starting temperature 3900 to 4500 K) at 110 to 120 K/ps, with its pressure corrected to DFT's, to 45% of their starting temperature, and then to 300 K in a few ps. VASP, in r²SCAN+rVV10 without spin, then relaxed each glass's atoms and volume at 0 K. Springs kept the hot anions from pairing. So fast a quench leaves more disorder than a real glass has, and the composition may really crystallise or unmix.", "caution": "Some of these results are doubtful; see the notes after them.", "cell": "Number 1 of 6. One cell's values scatter about the glass's.", "atoms_in_the_cell": {"B": 14, "N": 14, "O": 46, "Si": 23}, "structure": {"method": "A learned potential's quench, last relaxed in r²SCAN+rVV10 by our DFT code.", "cubic_cell_side_angstrom": 10.913, "positions_angstrom": {"B": [[3.77, 9.78, 4.91], [0.01, 1.0, 4.74], [10.85, 4.05, 6.56], [1.94, 0.05, 3.56], [1.32, 7.35, 0.49], [5.32, 6.45, 9.6], [3.32, 4.79, 8.93], [1.17, 5.26, 10.04], [3.74, 8.12, 10.72], [1.13, 8.63, 2.85], [8.24, 9.97, 1.66], [10.64, 8.37, 7.4], [0.27, 5.0, 3.71], [9.94, 9.98, 5.99]], "N": [[4.23, 10.4, 6.14], [2.85, 0.92, 10.81], [4.39, 3.28, 0.37], [8.52, 6.93, 4.08], [3.27, 0.02, 4.11], [1.12, 1.26, 3.82], [10.3, 7.48, 6.3], [3.5, 3.54, 8.27], [1.1, 3.73, 6.95], [6.38, 3.26, 9.15], [8.41, 8.77, 1.97], [2.32, 7.96, 10.53], [0.57, 6.15, 0.08], [4.72, 7.01, 10.79]], "O": [[10.22, 9.68, 7.32], [0.58, 7.98, 8.41], [1.67, 1.49, 8.41], [0.11, 5.73, 2.61], [4.68, 5.32, 8.92], [4.22, 5.55, 2.12], [3.78, 8.47, 4.58], [8.07, 0.32, 1.33], [3.65, 5.85, 4.64], [1.04, 7.93, 1.68], [9.55, 4.1, 6.32], [6.47, 6.93, 2.19], [1.43, 9.96, 2.8], [8.87, 9.47, 5.34], [4.85, 7.08, 6.61], [9.88, 1.83, 5.1], [2.37, 5.57, 9.43], [0.14, 1.63, 10.56], [4.25, 9.38, 10.69], [2.95, 1.96, 6.2], [4.5, 0.28, 8.77], [7.55, 7.56, 6.6], [3.03, 9.1, 8.2], [8.85, 6.25, 1.37], [7.69, 0.98, 9.68], [7.58, 3.04, 4.92], [9.16, 3.14, 9.4], [5.69, 3.9, 6.57], [1.87, 2.71, 1.59], [6.3, 5.11, 0.31], [7.05, 2.61, 0.74], [1.04, 10.2, 9.65], [2.14, 7.2, 6.18], [6.34, 6.86, 8.83], [5.58, 0.51, 0.32], [5.28, 1.78, 5.04], [0.28, 3.64, 3.6], [2.95, 3.57, 3.64], [0.01, 10.69, 5.34], [10.04, 3.94, 0.84], [0.56, 5.54, 4.91], [5.76, 9.13, 7.9], [5.49, 4.14, 3.91], [0.73, 4.0, 9.77], [8.14, 2.07, 7.26], [0.91, 8.04, 4.05]], "Si": [[5.2, 3.83, 8.09], [7.86, 2.37, 8.83], [3.92, 0.99, 5.4], [4.3, 0.04, 10.38], [3.63, 7.16, 5.54], [10.43, 3.13, 10.41], [5.97, 3.56, 10.88], [8.09, 7.21, 2.52], [2.24, 2.67, 7.47], [1.74, 8.81, 9.16], [6.0, 3.22, 5.11], [6.19, 7.65, 7.4], [3.13, 2.38, 0.66], [4.05, 4.77, 3.53], [8.73, 7.78, 5.44], [4.37, 9.93, 7.75], [5.44, 6.19, 1.22], [8.8, 2.7, 5.89], [0.73, 7.09, 5.35], [10.26, 5.53, 1.2], [1.37, 0.83, 9.86], [1.57, 2.79, 3.21], [7.09, 1.06, 0.28]]}}, "density": {"method": "The volume that VASP's r²SCAN+rVV10 gave after the learned potential's quench.", "known_error": "It was 4% from the measured density (root mean square) in 45 oxide glasses and dense films.", "g_per_cm3": 2.21}, "thermal_conductivity": {"method": "Calculated by the harmonic theory of Allen and Feldman, in r²SCAN+rVV10 without spin, by our plane-wave PAW DFT code. That relaxed the cell's atoms again at its volume, to 0.003 eV/Å, and found its force constants by perturbation theory, at 500 eV and Γ. They were interpolated to 4×4×4 wavevectors, with the long-ranged forces of the Born charges. A mode's diffusivity sums its couplings to the others by the heat flux, and we gave that sum's delta function a Gaussian's standard deviation of 1.8 meV, which is four spacings of the lower half of the modes. The modes have Bose–Einstein statistics, and the structure is frozen at every temperature. Anharmonicity, the long free paths of sound waves, any electrons' heat and a film's interfaces are left out.", "known_error": "It usually reads low, and it failed its check on films. For about 55 bulk oxide glasses at room temperature, it gave a median 0.8 of the measured value, and 0.65 to 1.1 for eight in ten. About a quarter of those were measured as diffusivities, which we multiplied by our own heat capacities. For 19 oxide and nitride films the median was 0.8 too, but that range was 0.5 to 1.6, and it predicted the changes between one laboratory's films no better than assuming none. In–Zn and In–Ga–Zn oxides read 0.45 to 0.75, and no oxide of Hf or Zr could be checked. Other temperatures are nearly unchecked, and the cold values can be much lower still, as Si₃N₄'s was at 100 K.", "at_300_k_w_per_m_k": 0.843, "along_x_y_and_z_at_300_k_w_per_m_k": [0.883, 0.896, 0.751], "by_temperature_w_per_m_k": {"100 K": 0.383, "150 K": 0.552, "200 K": 0.677, "250 K": 0.771, "300 K": 0.843, "400 K": 0.946, "500 K": 1.01, "600 K": 1.06}}, "dielectric_response": {"method": "Perturbation theory in r²SCAN+rVV10 by our DFT code, on a shifted 2×2×2 mesh, with the ions' part from the harmonic modes at Γ. One soft mode can dominate that part in a cell.", "known_error": "These weren't themselves checked against measurements. In 356 oxide cells both constants were a median 2% above those of a method in VASP, whose static constant erred by about 25% against measured oxides. That one was 1.6 to 1.8 times too high for five of nine films with much La or Zr, and only 0.4 to 0.6 of the four highest measured constants, those of Nb₂O₅, SrTa₂O₆, LaLuO₃ and a bismuth borate.", "electronic_dielectric_constant": 2.46, "static_dielectric_constant": 4.54, "mean_born_charges_e": {"B": 2.12, "N": -1.91, "O": -1.68, "Si": 3.24}}, "notes_on_the_results": {"caution": ["In this cell, as last relaxed in r²SCAN+rVV10 by our DFT code, boron has only two neighbours within 2 Å at 2 of 14 sites. The learned potential's fast quench often leaves such atoms, which a real glass needn't have. In r²SCAN+rVV10, cells with them typically have a harmonic mode at 1,800 to 2,100 cm⁻¹, which cells without them lack."]}, "run_times": ["r²SCAN+rVV10 relaxation, perturbation theory with a field and Allen–Feldman sums in our DFT code (97 atoms): 358 s on 16 vCPUs (AMD EPYC)."]}